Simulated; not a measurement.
{"formula": "Li3VO4", "space_group": "Pmn2_1", "property": "Pockels effect", "method": {"name": "r²SCAN perturbation theory for χ⁽²⁾, the Raman tensors, the Born charges and the vibrations at Γ, in a clamped cell at 0 K and at low optical frequency", "program": "The DFT code, with our own scripts for combining those by Veithen, Gonze and Ghosez's formula", "known_error": "In our tests on ten bulk crystals with gaps over 1.5 eV in r²SCAN, a main entry was typically 16% from the measured one and 0.6 to 1.3 times it, but three or four times off against films of AlN and GaN, and other entries were rougher."}, "notes": ["r is in Voigt's notation, with x, y and z along a, b and c. Symmetry gives the entries that aren't listed, and all change sign in the inverted crystal.", "Each largest value is over all polarisations of the light and directions of the field. The field's sense, which isn't given, is the one that makes r positive, and its parts' signs follow that.", "A field E changes the refractive index n by −n³rE/2.", "A direction in square brackets is a lattice vector's.", "The remaining notes are on the crystal's structure and ground state.", "In a chromate or an alkali metal's vanadate, the gap in r²SCAN can be too wide, as four were by 15 to 23% in our tests."], "structure": {"cell": {"a": 6.286, "b": 5.413, "c": 4.923}, "sites": [["Li", "2a", 0, 0.1675, 0], ["Li", "4b", 0.2475, 0.3322, 0.4996], ["V", "2a", 0, 0.8303, 0.4907], ["O", "2a", 0, 0.1313, 0.5988], ["O", "2a", 0, 0.8274, 0.1436], ["O", "4b", 0.2247, 0.6802, 0.6005]], "relaxed_in": "r²SCAN", "starting_structure": "a measured one from the Crystallography Open Database"}, "values": {"largest_r_pm_per_V": 0.63, "largest_n3r_pm_per_V": 3.45, "largest_n3r_over_the_permittivity_along_the_field_pm_per_V": 0.53, "of_the_largest_r": {"light_polarised": "at θ = 61° from z and φ = 0° from x", "field": "along [101]", "electrons_part_pm_per_V": 0.63, "ions_part_pm_per_V": 0.0, "clamped_permittivity_along_the_field": 6.68, "vibrations_that_give_most": [{"frequency_cm-1": 478, "part_pm_per_V": 0.22, "kinetic_energy": "61% on Li and 39% on O"}, {"frequency_cm-1": 406, "part_pm_per_V": -0.2, "kinetic_energy": "81% on Li and 17% on O"}]}, "of_the_largest_n3r_over_the_permittivity": {"light_polarised": "along [101]", "field": "at θ = 70° from z and φ = 0° from x", "refractive_index": 1.761, "r_pm_per_V": 0.62, "electrons_part_pm_per_V": 0.64, "ions_part_pm_per_V": -0.01, "clamped_permittivity_along_the_field": 6.41, "vibrations_that_give_most": [{"frequency_cm-1": 478, "part_pm_per_V": 0.31, "kinetic_energy": "61% on Li and 39% on O"}, {"frequency_cm-1": 406, "part_pm_per_V": -0.28, "kinetic_energy": "81% on Li and 17% on O"}]}, "r_pm_per_V": {"r13": -0.61, "r51": -0.58, "r42": -0.46, "r33": 0.27, "r23": -0.25}, "electrons_parts_pm_per_V": {"r13": -0.68, "r51": -0.67, "r42": -0.63, "r33": 0.88, "r23": -0.66}, "ions_parts_pm_per_V": {"r13": 0.07, "r51": 0.09, "r42": 0.17, "r33": -0.6, "r23": 0.42}, "refractive_indices_for_light_polarised": {"along a": 1.755, "along b": 1.723, "along c": 1.773}}, "ground_state": {"method": "r²SCAN", "program": "dft", "energy_above_hull_meV_per_atom": 0, "magnetic_order": "none"}, "notes_on_the_results": {"notes": ["The electrons' response keeps r²SCAN's own gap, which is about 4.5 eV on its k-mesh, though a mesh can miss the band edges. The cell is clamped, as above its acoustic resonances, so the part that a piezoelectric strain adds is left out.", "The product n³r is largest for about the same light and field as r."]}, "run_times": {"this_property": ["r²SCAN DFPT Raman tensors and χ⁽²⁾ with their ground state (16 atoms, 36 k-points, 48-point k-mesh for the density and further k-points of its own for the field's response): 23 s on 16 vCPUs (AMD EPYC).", "r²SCAN DFPT Γ-point phonons, permittivity and Born charges with their ground state (16 atoms, 72 k-points, further k-points of its own for the field's response): 19 s on 16 vCPUs (AMD EPYC).", "Together these used 11 vCPU-minutes."]}}